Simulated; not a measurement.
{"formula": "C6H2Cl4InN2S4", "space_group": "Cmcm", "property": "surface energy and band edges", "of": {"face": "(1 1 0)", "termination": "Cl (out of N2H2Cl), with 2 Cl (out of S2Cl2) at 0.61 Å, In at 1.56 Å, 2 S (out of S2Cl2) at 2.26 Å, N2H2 (out of N2H2Cl) at 2.87 Å and C4Cl at 3.67 Å beneath it as cut"}, "method": {"name": "r²SCAN+rVV10 on a slab, with HSE06 for the band edges that are marked so", "program": "dft", "known_error": "Magnets with a gap are untested, and on ten faces of other crystals ionisation energies were on average 0.8 eV too low in r²SCAN and 0.4 eV off in HSE06, and up to 1.7 and 1.1 too low."}, "notes": ["The slab was started in the crystal's magnetic order, and no other was tried at the face.", "Layers, chains or molecules can stay where the learned potential left them, with forces under the limit, so the outer atoms' moves are unsure.", "The cut isn't flat, but goes round some atoms.", "The cut breaks no bond between nearest neighbours.", "The slab's atoms weren't shaken in DFT, so any distortion that orders the orbitals at the face may have been missed. In our tests with a U on six faces whose ions have a choice of orbitals, shaking lowered two surface energies, by 12 and 23%.", "The slab is bare and stoichiometric. A learned potential (PET-OMat) chose its cut and starting positions, from which r²SCAN+rVV10 relaxed it, with its middle held. A reconstruction may have been missed.", "The remaining notes are on the crystal's structure and ground state.", "r²SCAN+rVV10 can choose the wrong magnetic order, or give one to a crystal that really has none."], "caution": "The crystal's structure or ground state is in some doubt; see the notes after the results.", "structure": {"cell": {"a": 8.892, "b": 10.443, "c": 13.777}, "sites": [["In", "4c", 0, 0.0183, 0.25], ["C", "8e", 0.3383, 0, 0], ["C", "16h", 0.08, 0.4047, 0.0464], ["N", "8f", 0, 0.209, 0.1418], ["H", "8e", 0.2164, 0, 0], ["S", "16h", 0.1568, 0.2785, 0.1097], ["Cl", "8f", 0, 0.1221, 0.6066], ["Cl", "8g", 0.23, 0.5582, 0.25]], "relaxed_in": "r²SCAN+rVV10", "starting_structure": "a measured one from the Crystallography Open Database", "slab": {"atoms": 228, "thickness_A": 20.3, "surface_cell": {"a": 13.78, "b": 13.72, "gamma": 90.0}}}, "values": {"surface_energy_J_per_m2": 0.26, "ionisation_energy_eV": 6.77, "electron_affinity_eV": 6.28, "ionisation_energy_hse06_eV": 6.94, "electron_affinity_hse06_eV": 6.08, "gap_at_face_eV": 0.5, "tensile_surface_stress_averaged_over_directions_N_per_m": 0.0, "outer_atoms_move_out_from_slab_middle_A": {"Cl": -0.09}}, "ground_state": {"method": "r²SCAN+rVV10", "program": "dft", "energy_above_hull_meV_per_atom": 249, "magnetic_order": "antiferromagnetic"}, "notes_on_the_results": {"notes": ["The remaining notes are on the crystal's structure and ground state.", "In r²SCAN+rVV10, a gap as narrow as this crystal's is often half the real one, or less."]}, "run_times": {"this_property": ["The learned potential PET-OMat, first guess at the structure, which DFT may not use (76 atoms): 21 s on 4 vCPUs (AMD EPYC).", "The learned potential PET-OMat, screening and relaxations of candidate slabs, 5 runs: from 9 s (at most 96 atoms) to 17 min (at most 200 atoms, 5 faces) on 16 vCPUs (AMD EPYC), summing to 39 min.", "r²SCAN+rVV10 relaxation in a fixed cell, 5 runs (spin-polarised, cell with vacuum): from 2.3 min (76 atoms, 6 k-points, 7 steps) to 7.5 min (152 atoms, 6 k-points, 8 steps) on 16 vCPUs (Intel Xeon), summing to 24 min.", "r²SCAN+rVV10 relaxation in a fixed cell (228 atoms, 4 k-points, spin-polarised, cell with vacuum, 6 steps): 5.2 min on 32 vCPUs (Intel Xeon).", "r²SCAN+rVV10 single point, 12 runs (spin-polarised): from 38 s (76 atoms, 36 k-points) to 7.9 min (228 atoms, 9 k-points, cell with vacuum) on 16 vCPUs (Intel Xeon), summing to 36 min.", "r²SCAN+rVV10 single point with band energies, 5 runs (spin-polarised): from 23 s (76 atoms, 8 k-points, bands at 1 k-point) to 14 min (228 atoms, 9 k-points, bands at 12 k-points, cell with vacuum) on 16 vCPUs (Intel Xeon), summing to 32 min.", "HSE06 single point with band energies (76 atoms, 4 k-points, bands at 2 k-points, spin-polarised): 70 s on 32 vCPUs (Intel Xeon).", "HSE06 single point, 2 runs (76 atoms, 4 k-points, spin-polarised, cell with vacuum): 5.1 to 7.8 min each on 16 vCPUs (Intel Xeon).", "HSE06 single point (152 atoms, 4 k-points, spin-polarised, cell with vacuum): 13 min on 32 vCPUs (Intel Xeon).", "Together these used 48 vCPU-hours.", "These runs were for 3 cuts of its faces together."]}}